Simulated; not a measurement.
{"material": "amorphous Ta₈₄Ba₁₆ oxide", "nominal_atomic_percent": {"Ba": 4.91, "O": 69.33, "Ta": 25.77}, "how_its_cells_were_made": "The learned potential PET-MAD-S 1.6 cooled 6 melts of about 101 atoms (starting temperature 4300 to 4500 K) at 94 to 99 K/ps, with its pressure corrected to DFT's, to 45% of their starting temperature, and then to 300 K in a few ps. VASP, in r²SCAN+rVV10 without spin, then relaxed each glass's atoms and volume at 0 K. Springs kept the hot anions from pairing. So fast a quench leaves more disorder than a real glass has, and the composition may really crystallise or unmix.", "cells": 6, "density": {"method": "The volume that VASP's r²SCAN+rVV10 gave after the learned potential's quench.", "known_error": "It was 4% from the measured density (root mean square) in 45 oxide glasses and dense films.", "g_per_cm3": 7.11}, "thermal_conductivity": {"method": "Calculated by the harmonic theory of Allen and Feldman, in r²SCAN+rVV10 without spin, by our plane-wave PAW DFT code. That relaxed each cell's atoms again at its volume, to 0.003 eV/Å, and found its force constants by perturbation theory, at 500 eV and Γ. They were interpolated to 4×4×4 wavevectors, with the long-ranged forces of the Born charges. A mode's diffusivity sums its couplings to the others by the heat flux, and we gave that sum's delta function a Gaussian's standard deviation of 1 meV, which is four spacings of the lower half of the modes. The modes have Bose–Einstein statistics, and the structure is frozen at every temperature. Anharmonicity, the long free paths of sound waves, any electrons' heat and a film's interfaces are left out.", "known_error": "It usually reads low, and it failed its check on films. For about 55 bulk oxide glasses at room temperature, it gave a median 0.8 of the measured value, and 0.65 to 1.1 for eight in ten. About a quarter of those were measured as diffusivities, which we multiplied by our own heat capacities. For 19 oxide and nitride films the median was 0.8 too, but that range was 0.5 to 1.6, and it predicted the changes between one laboratory's films no better than assuming none. In–Zn and In–Ga–Zn oxides read 0.45 to 0.75, and no oxide of Hf or Zr could be checked. Other temperatures are nearly unchecked, and the cold values can be much lower still, as Si₃N₄'s was at 100 K.", "numerical_tests": "In tests on three to fourteen oxide cells each, other k-points, a higher cutoff or HSE06 moved the value at 300 K by under 2%. Twice the atoms moved Al₂O₃'s by 2%, and SiO₂'s by −1 ± 8%. VASP's force constants, with our own sum, agreed within 3% in two cells.", "cautions": ["Some of these results are doubtful; see the notes after them."], "at_300_k_w_per_m_k": 0.583, "its_standard_error_over_the_cells": 0.03, "by_cell_at_300_k_w_per_m_k": {"1": 0.539, "2": 0.601, "3": 0.71, "4": 0.521, "5": 0.543, "6": 0.586}, "thermal_diffusivity_at_300_k_mm2_per_s": 0.282, "by_temperature_w_per_m_k": {"100 K": 0.32, "150 K": 0.42, "200 K": 0.492, "250 K": 0.544, "300 K": 0.583, "400 K": 0.634, "500 K": 0.664, "600 K": 0.682}, "notes_on_the_results": {"cautions": ["In cells 1 and 4, some interpolated modes away from Γ are imaginary, and are left out."]}}, "minimum_thermal_conductivity": {"method": "Cahill and Pohl's formula, for comparison, with the speeds of sound from Voigt's averages of VASP's r²SCAN+rVV10 elastic constants. For those a learned potential proposed how the ions follow a strain.", "known_error": "For about 75 oxides and nitrides, the value at 300 K was a median 1.0 times the measured one, and 0.7 to 1.6 for eight in ten. Such cells' Young's moduli average about a fifth under the measured ones, so the speeds are probably a tenth low.", "longitudinal_and_transverse_speeds_km_per_s": [3.72, 2.04], "at_300_k_w_per_m_k": 0.67, "at_high_temperature_w_per_m_k": 0.71}, "thermodynamics": {"method": "Our harmonic sums over the same r²SCAN+rVV10 modes of our DFT code, at constant volume.", "known_error": "They weren't checked against measurements. They leave out anharmonicity, expansion, the glass transition and the configurational entropy.", "heat_capacity_j_per_g_k": {"100 K": 0.135, "150 K": 0.191, "200 K": 0.234, "250 K": 0.266, "300 K": 0.29, "400 K": 0.323, "500 K": 0.342, "600 K": 0.354}, "vibrational_entropy_at_300_k_j_per_k_and_mole_of_atoms": 21.8, "zero_point_energy_mev_per_atom": 68.7}, "vibrations": {"method": "Our sums over the same harmonic r²SCAN+rVV10 modes and Allen–Feldman diffusivities of our DFT code, with the cells pooled. A participation ratio is 1 where all atoms share a mode's energy equally.", "known_error": "They weren't checked against measurements. In four cells of various glasses, VASP's wavenumbers agreed within about 5 cm⁻¹ (root mean square). So small a cell describes the lowest band poorly, and overstates a localised mode's participation ratio.", "columns": ["per cent of the modes", "their mean diffusivity in mm²/s", "per cent of the conductivity at 300 K", "their mean participation ratio at Γ", "per cent of the infrared intensity at Γ, by the Born charges of every cell"], "by_wavenumber_per_cm": {"0 to 100": [13.8, 0.44, 28.5, 0.23, 1.0], "100 to 200": [18.5, 0.277, 23.3, 0.34, 5.4], "200 to 300": [15.5, 0.26, 16.9, 0.36, 13.2], "300 to 400": [13.1, 0.275, 13.7, 0.32, 12.9], "400 to 500": [11.2, 0.178, 6.6, 0.23, 11.2], "500 to 600": [7.1, 0.161, 3.1, 0.15, 16.3], "600 to 700": [8.3, 0.213, 3.9, 0.18, 24.2], "700 to 800": [4.0, 0.265, 1.9, 0.17, 9.7], "800 to 900": [4.3, 0.27, 1.6, 0.21, 4.1], "900 to 1000": [4.1, 0.133, 0.6, 0.12, 2.0], "1000 to 1100": [0.2, 0.05, 0.0, 0.06, 0.0]}}, "dielectric_response": {"method": "Perturbation theory in r²SCAN+rVV10 by our DFT code, on a shifted 2×2×2 mesh, with the ions' part from the harmonic modes at Γ. One soft mode can dominate that part in a cell, so these are medians over every cell.", "known_error": "These weren't themselves checked against measurements. In 356 oxide cells both constants were a median 2% above those of a method in VASP, whose static constant erred by about 25% against measured oxides. That one was 1.6 to 1.8 times too high for five of nine films with much La or Zr, and only 0.4 to 0.6 of the four highest measured constants, those of Nb₂O₅, SrTa₂O₆, LaLuO₃ and a bismuth borate.", "electronic_dielectric_constant": 3.93, "static_dielectric_constant": 18.0, "mean_born_charges_e": {"Ba": 2.89, "O": -2.39, "Ta": 5.87}}, "run_times": ["r²SCAN+rVV10 relaxation, perturbation theory with a field and Allen–Feldman sums in our DFT code, 6 runs (101 atoms): 604 to 697 s each on 16 vCPUs (AMD EPYC)."]}